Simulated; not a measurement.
{"formula": "Ca4N2Te", "space_group": "Cmcm", "property": "infrared spectrum", "method": {"name": "r²SCAN, from the harmonic vibrations at Γ and the Born charges", "program": "dft", "known_error": "In our tests of r²SCAN on 200 measured infrared and Raman lines of 41 crystals, half of the frequencies were within 1.6% and nine in ten within 7%, soft ones worst, but no intensity was compared with a measurement."}, "notes": ["By symmetry, the optical modes are 6Ag + 4B1g + 2B2g + 6B3g, seen in Raman spectra alone; 7B1u + 7B2u + 4B3u, seen in infrared spectra alone; and 3Au, seen in neither.", "Only a few kinds of bond are examined in naming a mode's motion, so it may also stretch others.", "The lines are at their harmonic, transverse frequencies, and a negative one is imaginary. Stability away from Γ wasn't calculated. Intensities are areas, averaged over directions and for a mole of the formula as it's written. A relative one has the largest as 100, and is null where symmetry forbids the line. Brackets give the direction of the field that is absorbed. Only the main shares of the kinetic energy are given.", "The values leave out spin–orbit coupling."], "caution": "Some of these results are doubtful; see the notes after them.", "values": {"infrared_active_lines": 18, "strongest_line_cm-1": null, "as_calculated_for_the_unstable_structure": {"strongest_line_cm-1": 387, "its_intensity_km_per_mol": 1677, "total_intensity_km_per_mol": 6115, "highest_polar_longitudinal_frequency_cm-1": 514, "lines": [{"frequency_cm-1": -58, "symmetry": "B3u (∥ a)", "relative_intensity": 29, "raman_active": false, "kinetic_energy": "Ca 85%", "motion": "stretches Ca–N"}, {"frequency_cm-1": -56, "symmetry": "Au", "relative_intensity": null, "raman_active": false, "kinetic_energy": "Ca 87%", "motion": "stretches Ca–N"}, {"frequency_cm-1": 74, "symmetry": "B1g", "relative_intensity": null, "raman_active": true, "kinetic_energy": "Te 79%, Ca 21%"}, {"frequency_cm-1": 81, "symmetry": "Ag", "relative_intensity": null, "raman_active": true, "kinetic_energy": "Te 80%, Ca 19%"}, {"frequency_cm-1": 84, "symmetry": "B1u (∥ c)", "relative_intensity": 0, "raman_active": false, "kinetic_energy": "Ca 76%, Te 16%"}, {"frequency_cm-1": 89, "symmetry": "Au", "relative_intensity": null, "raman_active": false, "kinetic_energy": "Ca 75%, N 25%"}, {"frequency_cm-1": 91, "symmetry": "B3g", "relative_intensity": null, "raman_active": true, "kinetic_energy": "Te 96%"}, {"frequency_cm-1": 122, "symmetry": "B1u (∥ c)", "relative_intensity": 7, "raman_active": false, "kinetic_energy": "Ca 66%, Te 33%"}, {"frequency_cm-1": 122, "symmetry": "B3u (∥ a)", "relative_intensity": 0, "raman_active": false, "kinetic_energy": "Te 45%, Ca 38%, N 17%"}, {"frequency_cm-1": 123, "symmetry": "B2u (∥ b)", "relative_intensity": 13, "raman_active": false, "kinetic_energy": "Ca 54%, Te 44%"}, {"frequency_cm-1": 148, "symmetry": "B2u (∥ b)", "relative_intensity": 0, "raman_active": false, "kinetic_energy": "Ca 88%"}, {"frequency_cm-1": 167, "symmetry": "B1u (∥ c)", "relative_intensity": 0, "raman_active": false, "kinetic_energy": "Ca 79%"}, {"frequency_cm-1": 170, "symmetry": "B2u (∥ b)", "relative_intensity": 4, "raman_active": false, "kinetic_energy": "Ca 97%"}, {"frequency_cm-1": 175, "symmetry": "B3g", "relative_intensity": null, "raman_active": true, "kinetic_energy": "Ca 98%"}, {"frequency_cm-1": 175, "symmetry": "B1g", "relative_intensity": null, "raman_active": true, "kinetic_energy": "Ca 74%, Te 21%"}, {"frequency_cm-1": 178, "symmetry": "Ag", "relative_intensity": null, "raman_active": true, "kinetic_energy": "Ca 82%, Te 17%"}, {"frequency_cm-1": 178, "symmetry": "B3u (∥ a)", "relative_intensity": 6, "raman_active": false, "kinetic_energy": "Ca 87%"}, {"frequency_cm-1": 190, "symmetry": "B2g", "relative_intensity": null, "raman_active": true, "kinetic_energy": "N 52%, Ca 48%"}, {"frequency_cm-1": 193, "symmetry": "B2u (∥ b)", "relative_intensity": 12, "raman_active": false, "kinetic_energy": "Ca 60%, N 27%", "motion": "stretches Ca–N"}, {"frequency_cm-1": 195, "symmetry": "B1g", "relative_intensity": null, "raman_active": true, "kinetic_energy": "N 53%, Ca 47%"}, {"frequency_cm-1": 198, "symmetry": "B3g", "relative_intensity": null, "raman_active": true, "kinetic_energy": "Ca 84%, N 15%"}, {"frequency_cm-1": 210, "symmetry": "B1u (∥ c)", "relative_intensity": 0, "raman_active": false, "kinetic_energy": "Ca 85%"}, {"frequency_cm-1": 223, "symmetry": "Ag", "relative_intensity": null, "raman_active": true, "kinetic_energy": "Ca 98%"}, {"frequency_cm-1": 234, "symmetry": "B1u (∥ c)", "relative_intensity": 0, "raman_active": false, "kinetic_energy": "Ca 73%, N 27%", "motion": "stretches Ca–N"}, {"frequency_cm-1": 245, "symmetry": "B3u (∥ a)", "relative_intensity": 94, "raman_active": false, "kinetic_energy": "N 59%, Ca 40%", "motion": "stretches Ca–N"}, {"frequency_cm-1": 247, "symmetry": "B1g", "relative_intensity": null, "raman_active": true, "kinetic_energy": "Ca 58%, N 41%", "motion": "stretches Ca–N"}, {"frequency_cm-1": 248, "symmetry": "Au", "relative_intensity": null, "raman_active": false, "kinetic_energy": "N 62%, Ca 38%", "motion": "stretches Ca–N"}, {"frequency_cm-1": 248, "symmetry": "B2g", "relative_intensity": null, "raman_active": true, "kinetic_energy": "Ca 52%, N 48%", "motion": "stretches Ca–N"}, {"frequency_cm-1": 257, "symmetry": "B2u (∥ b)", "relative_intensity": 35, "raman_active": false, "kinetic_energy": "Ca 83%, N 16%"}, {"frequency_cm-1": 277, "symmetry": "B3g", "relative_intensity": null, "raman_active": true, "kinetic_energy": "Ca 92%"}, {"frequency_cm-1": 288, "symmetry": "Ag", "relative_intensity": null, "raman_active": true, "kinetic_energy": "Ca 89%"}, {"frequency_cm-1": 323, "symmetry": "B1u (∥ c)", "relative_intensity": 6, "raman_active": false, "kinetic_energy": "Ca 54%, N 46%", "motion": "stretches Ca–N"}, {"frequency_cm-1": 326, "symmetry": "B2u (∥ b)", "relative_intensity": 50, "raman_active": false, "kinetic_energy": "Ca 53%, N 47%", "motion": "stretches Ca–N"}, {"frequency_cm-1": 349, "symmetry": "Ag", "relative_intensity": null, "raman_active": true, "kinetic_energy": "N 89%", "motion": "stretches Ca–N"}, {"frequency_cm-1": 357, "symmetry": "B3g", "relative_intensity": null, "raman_active": true, "kinetic_energy": "N 79%, Ca 20%", "motion": "stretches Ca–N"}, {"frequency_cm-1": 387, "symmetry": "B1u (∥ c)", "relative_intensity": 100, "raman_active": false, "kinetic_energy": "N 84%, Ca 16%", "motion": "stretches Ca–N"}, {"frequency_cm-1": 418, "symmetry": "B3g", "relative_intensity": null, "raman_active": true, "kinetic_energy": "N 97%", "motion": "stretches Ca–N"}, {"frequency_cm-1": 440, "symmetry": "Ag", "relative_intensity": null, "raman_active": true, "kinetic_energy": "N 98%", "motion": "stretches Ca–N"}, {"frequency_cm-1": 504, "symmetry": "B2u (∥ b)", "relative_intensity": 6, "raman_active": false, "kinetic_energy": "N 86%", "motion": "stretches Ca–N"}]}}, "structure": {"cell": {"a": 3.84, "b": 12.385, "c": 12.521}, "sites": [["Ca", "4a", 0, 0, 0], ["Ca", "4c", 0, 0.4212, 0.25], ["Ca", "8f", 0, 0.2596, 0.5946], ["N", "8f", 0, 0.3607, 0.0674], ["Te", "4c", 0, 0.1109, 0.25]], "relaxed_in": "r²SCAN", "starting_structure": "a calculated one from the Alexandria database"}, "ground_state": {"method": "r²SCAN", "program": "dft", "energy_above_hull_meV_per_atom": 103, "magnetic_order": "none"}, "notes_on_the_results": {"notes": ["The second strongest line, at 245 cm⁻¹, is 94% as strong as the strongest, so a small error could make them change places. No line or strength counts as a value, since the structure is unstable.", "The Born charges, as means over directions and each element's atoms, are 2.18 for Ca, −3.32 for N and −2.07 for Te. A line's dipole needn't follow from the mean Born charges, since their principal values run from 1.75 to 2.60 for Ca.", "An imaginary frequency means that in r²SCAN the crystal would distort along that vibration. Moving the atoms along the vibration at 58i cm⁻¹ would lower the space group to Ama2.", "The remaining notes are on the crystal's structure and ground state.", "Without spin–orbit coupling, a narrow gap in r²SCAN of a compound of Sb, Te, Hg or Tl can be too wide as well as too narrow."]}, "run_times": {"this_property": ["r²SCAN DFPT Γ-point phonons, permittivity and Born charges with their ground state (14 atoms, 80 k-points, further k-points of its own for the field's response): 2.8 min on 16 vCPUs (Intel Xeon)."]}}